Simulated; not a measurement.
{"formula": "Zr5Ru6Al", "space_group": "Immm", "property": "electric field gradients and quadrupole couplings", "method": {"name": "r²SCAN", "program": "dft", "known_error": "In our tests on 74 crystals, 83 quadrupole couplings of various elements lay typically 10% from the measured ones, and within 25% four times in five, though small ones can be far off."}, "notes": ["The gradients are for atoms at rest. Vzz is the tensor's principal value of largest size. A coupling is the size of eQVzz/h, for the isotope's tabulated quadrupole moment Q (Stone, IAEA, INDC(NDS)-0833, 2021). A site's number counts its element's sites in the structure's order."], "caution": "Some of these results are doubtful; see the notes after them.", "values": {"sites": {"Zr1": {"Vzz_1e21_V_per_m2": -2.22, "asymmetry": 0.24, "isotope": "91Zr", "quadrupole_coupling_size_MHz": 9.44, "highest_NQR_line_MHz": 2.8}, "Zr2": {"Vzz_1e21_V_per_m2": 0.46, "asymmetry": 0.11, "isotope": "91Zr", "quadrupole_coupling_size_MHz": 1.95, "highest_NQR_line_MHz": 0.583}, "Zr3": {"Vzz_1e21_V_per_m2": 0.27, "asymmetry": 0.54, "isotope": "91Zr", "quadrupole_coupling_size_MHz": 1.16, "highest_NQR_line_MHz": 0.331}, "Ru1": {"Vzz_1e21_V_per_m2": 3.3, "asymmetry": 0.94, "isotope": "101Ru", "quadrupole_coupling_size_MHz": 36.7, "highest_NQR_line_MHz": 9.79}, "Ru2": {"Vzz_1e21_V_per_m2": -2.98, "asymmetry": 0.17, "isotope": "101Ru", "quadrupole_coupling_size_MHz": 33.2, "highest_NQR_line_MHz": 9.9}, "Al": {"Vzz_1e21_V_per_m2": -0.11, "asymmetry": 0.26, "Vzz_axis": "along c", "isotope": "27Al", "quadrupole_coupling_size_MHz": 0.377, "highest_NQR_line_MHz": 0.112}}}, "structure": {"cell": {"a": 4.546, "b": 6.453, "c": 13.657}, "sites": [["Zr", "2a", 0, 0, 0], ["Zr", "4i", 0, 0, 0.3421], ["Zr", "4j", 0.5, 0, 0.1689], ["Ru", "4h", 0, 0.2513, 0.5], ["Ru", "8l", 0, 0.2506, 0.166], ["Al", "2d", 0.5, 0, 0.5]], "relaxed_in": "r²SCAN", "starting_structure": "a calculated one from the Alexandria database"}, "ground_state": {"method": "r²SCAN", "program": "dft", "energy_above_hull_meV_per_atom": 0, "magnetic_order": "none"}, "notes_on_the_results": {"notes": ["At Al, a coarser mesh of k-points changes the gradient by 9%.", "By Löwdin's projections, Al's p orbital along the axis of Vzz holds 0.79 electrons, and the two across it 0.78 each on average. These counts move charge from anions to cations, so they compare only between sites with like neighbours, and to about 0.03 electron. In our tests an imbalance of under 0.2 electron followed the gradient poorly.", "At Zr1, Zr2, Zr3, Ru1 and Ru2, a coarser mesh of k-points may change the gradient by up to a quarter, or by 0.04 × 10²¹ V/m² where it is small.", "Where the asymmetry is near 1, Vzz's sign and axis say little."]}, "run_times": {"this_property": ["r²SCAN single point with electric field gradients, 2 runs (12 atoms): 12 s (480 k-points) and 19 s (960 k-points) on 16 vCPUs (AMD EPYC).", "r²SCAN single point (12 atoms, 480 k-points): 17 s on 16 vCPUs (AMD EPYC).", "Together these used 13 vCPU-minutes."]}}